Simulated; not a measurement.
{"fragment": "Si3H8", "formula": "Si3H8", "covered_by": "W*, 23 in the cell, or 18.5 a nm²", "face": "tetragonal WSi₂(112)", "about": "Part of a network of reactions for the thermal atomic layer deposition of WSi2 on itself. The slab was cut from the crystal at rev-vdW-DF2's lattice (a = 3.226, c = 7.858 Å), and is 8.4 Å thick, with its lowest 57% of atoms held and Si outermost. In rev-vdW-DF2 it had the lowest surface energy of 19 endings of 9 low-index faces that aren't polar, each in its smallest cell, at chemical potentials midway between those of the film's equilibria with its two neighbouring solids. In rev-vdW-DF2's tests of this slab with Cl, CO and an adatom, a finer k-mesh than the energies' moved an energy of adsorption by up to 0.005 eV (0.3%), a wider cell (where the site was the same) by 0.04 eV (2.4%), and more held layers by 0.09 eV (5.5%), where the percentages are of those energies' mean size. Its outer atoms shift off their symmetric places, in patterns that lie within 0.02 eV a cell of one another. The film is taken to be this form of the crystal, though it may grow in another, or be amorphous.", "method": "Plane-wave PAW DFT in our DFT code. rev-vdW-DF2 made the structures and vibrations, from starts that learned potentials proposed, and r²SCAN+rVV10, optB88-vdW and RPBE are single points on those structures. optB88-vdW is close kin to rev-vdW-DF2, so their agreement shows little. RPBE has no dispersion, so it binds large fragments too weakly, to the slab and to each other. A star marks what is adsorbed. Energies are electronic, with no zero-point energy unless they say so. PET-MAD ran with D3 dispersion. The slab is W24Si60, with its lowest 48 atoms held, in a cell of 1.24 nm² by 27.5 Å, with a dipole correction. Its k-mesh is 2×2 shifted for structures and 3×3 for energies, which are extrapolated from a Gaussian smearing of 0.2 eV. Each energy had a search for lower electronic states. rev-vdW-DF2's also tested for a magnet, and the other methods have spin only where it found one. In a bond or a structure the slab's atoms are marked (s) and the layer's (l), and z is from the slab's highest atom under the layer alone. Atoms count as bonded within 1.22 times the sum of their covalent radii plus 0.1 Å, and hollows of different stacking aren't told apart. The layer serves as the surface. Its atoms stay near their places in the lowest arrangement found in which all touch the slab, and none of the slab's moves by over about 1.8 Å. Each energy is taken against that layer alone. Whatever the equation names is added to the whole layer. Whether such a layer would form, or last at a process's temperature, isn't tested here.", "the_layer_alone_in_rev-vdW-DF2": {"copies_by_their_bonds": {"W to 1 Si": 8, "W to 5 Si and 2 W": 5, "W to 2 Si": 4, "W to 3 Si and 1 W": 3, "W to 2 Si and 1 W": 2, "W to 5 Si and 1 W": 1}, "contacts_of_bonding_length_between_copies": {"W–W": 73}}, "known_errors": ["Against 9 binding energies of H, O and small molecules on Ru, Rh and Ir, derived from measurements, the mean absolute error was 0.33 eV (29% of the mean size) in rev-vdW-DF2, 0.49 (43%) in r²SCAN+rVV10, 0.33 (29%) in optB88-vdW and 0.29 (25%) in RPBE. In rev-vdW-DF2, all of them were too strong. RPBE's error is mostly that of NH₃ and two alkanes, which it binds too weakly or not at all. In rev-vdW-DF2, 7 differences between them of over 0.2 eV (0.61 on average) were 25% off, and 100% had the right sign. So rev-vdW-DF2 missed our pass mark (0.2 eV and 25%, with differences under 50% off and 85% right in sign). Trends between faces are barely tested. No measured case had a halogen, a precursor or a large ligand, or was on Mo or a compound.", "That check is of clean faces. Among spectators only two values were checked, water's binding among O on Ru and CO's barrier to burning among O on Rh (with 0.44 of a layer, against the measured 0.5), and the mean absolute error was 0.18 eV (20% of the mean size) in rev-vdW-DF2, 0.33 (37%) in r²SCAN+rVV10, 0.18 (21%) in optB88-vdW and 0.27 (30%) in RPBE. These are too few for a pass.", "A lower arrangement may exist. A fragment that is no step's reactant has seldom had such a start.", "Of 161 random states and tops on covered faces, a search twice as long from another seed found one lower by over 0.1 eV for 29 (18%), by 1.12 eV at most, and only a higher one for 25. It found one for 1 of the 2 that had none.", "In 14 random cases with no spin in the narrower cells, VASP's r²SCAN+rVV10 gave the saddles' heights over their two ends within 0.008 eV of this program's on average (1.0% of their mean size), and 0.04 eV at worst."], "search": "The learned potential PET-MAD relaxed 112 starts, and then 64 changes to the lowest. The starts brought the free molecule down onto the layer, and as that could bond its centre to the surface, 48 more were docked. Another learned potential relaxed the lowest again, with more starts. DFT relaxed 2 of the proposed structures.", "outcome": "No minimum was found in which it and the layer both stay whole. In rev-vdW-DF2 the lowest of the starts that broke gave SiH3* + 2 SiH2* + H*.", "run_times": ["a search for a fragment's layers with the learned potential PET-MAD (112 atoms): 5,081 s on 16 vCPUs (AMD EPYC).", "anneals by molecular dynamics, and relaxations with a learned potential, and not DFT (107 atoms): 39 s on one shared H100.", "relaxations with a learned potential, and not DFT, 2 runs (107 to 118 atoms): 2 to 44 s each on one shared H100.", "rev-vdW-DF2 relaxation of a slab in our DFT code, 6 runs (107 to 118 atoms): 163 to 474 s each on 16 vCPUs (AMD EPYC, Intel Xeon).", "rev-vdW-DF2 single point on a slab in our DFT code, with a search for lower electronic states, 3 runs (107 atoms): 27 to 498 s each on 16 vCPUs (AMD EPYC).", "a search for a fragment's poses with the learned potential PET-MAD (118 atoms): 2,422 s on 16 vCPUs (Intel Xeon).", "r²SCAN+rVV10 single point on a slab in our DFT code, with a search for lower electronic states (107 atoms): 396 s on 16 vCPUs (Intel Xeon).", "optB88-vdW single point on a slab in our DFT code, with a search for lower electronic states (107 atoms): 53 s on 16 vCPUs (AMD EPYC).", "RPBE single point on a slab in our DFT code, with a search for lower electronic states (107 atoms): 47 s on 16 vCPUs (AMD EPYC)."]}